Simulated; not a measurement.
{"material": "amorphous SiO₂/largely crystalline HfO₂ with an oxide layer of 50% Tm and 50% Y", "family": "dipole layers between amorphous silica and largely crystalline hafnia", "design": {"dopant": "Y", "codopant": "Tm", "share": 50}, "added_cations_1e14_per_cm2": {"Tm": 3.63, "Y": 3.63}, "method": "Learned potentials made this structure. NEP89 quenched the two films, and PET-MAD relaxed them, and then, with every mass set to 25 u, melted the middle of the stack at 5000 K, held it at 3200 K for 4.5 ps, cooled it to 1400 K in 9 ps and then to 100 K, and relaxed it. r²SCAN in our DFT code at 500 eV (PAW, Γ point, dipole correction) then relaxed it for up to 12 steps, towards 0.12 eV/Å. Atoms tagged 0 stayed where the potentials put them, and those tagged 2 moved as one body. The undoped stacks' and crystalline oxides' values were calculated beforehand in our DFT code, with the same PAW files. A threshold shift is the vacuum step of a blank, which is the same stack with a layer of HfO₂, less this stack's. The learned potential is poor for open 4f shells, so it melted Lu in place of Tm, and only the DFT relaxation tells the two apart. There Tm is trivalent, with its 4f electrons held in the core, so their levels are left out of the gap.", "check_against_measurements": "This method missed its check: for six elements, differences between mean shifts were 0.32 V off, where 0.25 was allowed and predicting no change gives 0.44. That supports a large change's direction, and not its size. The other quantities are unchecked. No measured shift was compared for Tm. Measured with Y alone, in other stacks: −0.14 V for 0.1 nm of its oxide, and −0.22 V for 0.7 nm (Zheng et al., IEEE Transactions on Electron Devices, 2022).", "limits": "There is no silicon channel, gate metal or fixed charge, and the layer was put at the interface by hand. The potentials have no explicit long-range electrostatics. PET-MAD's energies favour large dipoles more than r²SCAN's do, so it probably exaggerates differences between layers. The slab's free faces can set its gap. The melt's height is fixed by an assumed volume for each oxide, which the added thickness mostly repeats.", "note": "This is one small glass. Its step scatters from glass to glass by 0.6 to 1.2 V, depending on the layer, so only the mean of many is a prediction. A state's shares are as our DFT code divides it among the atoms, and another division would give other shares.", "caution": "Some of these results are doubtful; see the notes after them.", "zero_of_the_shifts": "The blank only adds HfO₂ to HfO₂, which should shift nothing, yet its vacuum step lies 0.26 ± 0.05 V from that of the stack with no layer, for an unknown cause. So the zero of these shifts is unsure by about that much, and those from the blank were mostly more negative than the measured ones.", "threshold_shift_of_all_cells_V": {"mean": -0.305, "standard_error": 0.077, "cells": 127, "mean_from_the_stack_with_no_layer": -0.043}, "r2SCAN": {"vacuum_step_hafnia_less_silica_eV": -0.026, "slab_gap_eV": 4.242, "highest_filled_state_shares": {"O": 0.96, "Si": 0.01, "Hf": 0.03, "Y": 0.0, "Tm": 0.01}, "lowest_empty_state_shares": {"O": 0.54, "Si": 0.04, "Hf": 0.15, "Y": 0.25, "Tm": 0.01}, "threshold_shift_V": -0.428, "largest_force_left_eV_per_angstrom": 0.048, "dopants": {"Tm": {"effective_coordination_number": 5.2, "oxygen_bond_angstrom": 2.201, "share_of_its_oxygens_on_Si": 0.26, "share_of_its_oxygens_on_Hf": 0.68}, "Y": {"effective_coordination_number": 4.27, "oxygen_bond_angstrom": 2.209, "share_of_its_oxygens_on_Si": 0.47, "share_of_its_oxygens_on_Hf": 0.4}}, "Si_O_Si_bridges": 44, "oxygens_on_one_Si": 9, "O_O_bonds": 0}, "structure_from_the_learned_potentials": {"cell_angstrom": [10.5, 10.5, 29.0], "elements": "O O Si Si Si O O O Si O O Si O O Si O Si O Si Si O O O O O Si O Si O O O O Si O Si Si O O Si O O O O Si O O O O O O Si O O Si O O O O O O Si O Si O Si Si O O O Si Si O O O O O O O Hf O O Hf O Hf O Hf Hf O Hf O Hf Hf O O Hf O O O Hf O O O O O O Hf O O Hf O O Hf O O Hf O Hf O Hf O Hf Hf Hf O Hf O Hf O O O Hf O O O O O O O O O Hf O O Hf O O Y O Y Y O Tm O O Tm O Tm O O O O Tm O Y", "tags": "11100011100110011011101000011110000000100010011110101111001111101011100022111121112122111221121122212221122111211111211112212211121212112211111211111111111111111111", "positions_angstrom": [[8.743, 5.69, 13.77], [6.262, 8.515, 9.667], [1.232, 6.501, 11.065], [5.177, 0.056, 6.746], [10.236, 8.836, 7.132], [8.065, 0.122, 8.445], [4.549, 9.3, 16.658], [0.498, 6.418, 12.702], [2.278, 3.729, 10.564], [1.141, 4.42, 7.526], [4.697, 5.555, 5.565], [8.314, 0.0, 11.964], [5.16, 3.307, 10.219], [2.021, 5.082, 5.161], [1.091, 3.98, 5.959], [1.32, 4.76, 11.27], [3.655, 7.152, 12.715], [6.965, 6.523, 6.709], [0.228, 9.443, 10.186], [5.71, 4.659, 9.533], [1.209, 6.374, 9.37], [5.476, 10.496, 8.309], [8.417, 6.726, 9.159], [4.266, 1.364, 6.347], [8.49, 2.088, 6.716], [3.159, 6.142, 5.691], [2.283, 10.496, 5.375], [4.533, 2.22, 11.223], [8.414, 9.198, 12.95], [9.806, 10.395, 11.174], [5.178, 6.105, 10.073], [9.384, 10.019, 6.336], [2.674, 8.983, 5.889], [4.204, 9.258, 6.467], [2.622, 1.268, 6.359], [8.585, 3.684, 6.372], [8.774, 4.814, 7.553], [2.877, 6.382, 7.278], [2.333, 1.029, 9.532], [6.706, 0.15, 6.14], [2.934, 7.616, 5.007], [1.292, 8.655, 6.721], [2.159, 6.752, 18.145], [8.154, 0.487, 6.867], [1.854, 2.555, 5.781], [2.728, 6.99, 11.384], [2.976, 4.439, 9.286], [3.802, 1.122, 10.23], [6.304, 10.401, 14.93], [9.471, 7.399, 6.939], [7.983, 5.25, 15.153], [7.084, 4.106, 5.782], [7.27, 4.544, 9.943], [6.731, 10.048, 9.303], [1.496, 2.337, 10.128], [2.891, 8.209, 13.693], [10.009, 3.853, 5.526], [5.543, 4.683, 7.929], [5.002, 7.892, 12.054], [9.346, 5.148, 11.284], [8.133, 5.795, 10.468], [7.282, 6.793, 11.423], [9.924, 5.154, 12.824], [2.164, 1.002, 7.919], [5.894, 7.391, 10.805], [2.068, 5.464, 8.342], [7.153, 0.07, 10.797], [1.654, 10.211, 10.153], [3.184, 3.064, 11.811], [8.352, 6.4, 7.571], [6.032, 5.204, 6.455], [10.206, 9.215, 8.712], [9.333, 3.382, 22.348], [1.827, 10.243, 21.729], [7.569, 3.63, 18.065], [2.352, 5.1, 20.111], [3.959, 5.751, 13.406], [5.252, 9.351, 19.197], [3.269, 8.643, 22.178], [4.701, 6.891, 18.49], [6.79, 2.057, 21.469], [8.491, 1.795, 18.363], [9.911, 8.726, 23.993], [5.88, 3.82, 21.003], [1.858, 1.648, 23.654], [3.038, 1.606, 21.991], [8.814, 8.597, 18.672], [4.986, 5.797, 21.062], [6.565, 1.729, 14.13], [4.087, 3.425, 22.144], [8.644, 1.464, 22.144], [0.535, 0.122, 20.001], [0.11, 8.668, 19.876], [6.768, 4.799, 22.889], [5.948, 0.047, 20.936], [10.393, 3.753, 13.491], [9.724, 7.076, 22.107], [7.17, 7.789, 23.919], [5.895, 6.663, 22.968], [9.809, 8.113, 15.148], [9.838, 10.218, 21.853], [1.462, 3.598, 21.855], [1.938, 8.694, 23.808], [9.706, 0.048, 18.377], [2.36, 10.435, 18.627], [0.584, 6.969, 23.568], [1.681, 6.858, 21.869], [1.852, 1.786, 20.246], [6.006, 7.473, 19.943], [2.289, 3.354, 18.218], [1.85, 5.074, 23.877], [3.395, 1.674, 18.703], [10.125, 3.338, 18.162], [7.348, 3.744, 15.026], [8.715, 5.173, 18.588], [2.856, 8.191, 20.21], [8.677, 5.286, 22.109], [7.701, 4.564, 20.39], [0.902, 3.544, 19.791], [2.044, 8.719, 16.49], [1.076, 6.914, 19.863], [2.981, 5.219, 22.169], [0.469, 3.431, 23.549], [9.166, 5.17, 16.346], [8.34, 8.586, 22.514], [9.853, 1.466, 23.836], [3.363, 8.584, 18.158], [10.043, 6.932, 18.201], [9.708, 1.791, 20.303], [7.337, 10.379, 22.512], [6.15, 10.418, 17.228], [9.874, 5.257, 23.889], [1.949, 2.586, 14.774], [5.354, 8.434, 21.731], [7.369, 6.907, 21.541], [4.452, 1.399, 20.332], [3.899, 6.81, 23.229], [4.265, 0.067, 22.416], [6.957, 0.793, 19.105], [7.667, 9.008, 20.288], [3.668, 5.171, 18.402], [4.941, 3.778, 19.145], [4.307, 4.708, 16.612], [0.645, 10.316, 23.442], [7.015, 6.497, 15.427], [1.268, 0.0, 13.718], [0.151, 8.681, 13.275], [4.993, 2.672, 14.875], [1.107, 1.965, 12.957], [0.376, 3.648, 15.929], [7.671, 9.06, 17.078], [5.904, 3.292, 16.796], [0.376, 8.057, 11.011], [4.762, 1.472, 17.313], [7.684, 8.441, 14.962], [1.615, 5.252, 15.691], [3.443, 4.248, 14.738], [8.229, 1.314, 12.897], [7.565, 6.83, 18.772], [5.418, 1.672, 12.41], [7.494, 1.46, 16.612], [0.724, 7.051, 16.372], [10.193, 5.228, 20.164], [3.081, 9.827, 15.024]]}, "structure_after_r2SCAN": {"cell_angstrom": [10.5, 10.5, 29.0], "elements": "O O Si Si Si O O O Si O O Si O O Si O Si O Si Si O O O O O Si O Si O O O O Si O Si Si O O Si O O O O Si O O O O O O Si O O Si O O O O O O Si O Si O Si Si O O O Si Si O O O O O O O Hf O O Hf O Hf O Hf Hf O Hf O Hf Hf O O Hf O O O Hf O O O O O O Hf O O Hf O O Hf O O Hf O Hf O Hf O Hf Hf Hf O Hf O Hf O O O Hf O O O O O O O O O Hf O O Hf O O Y O Y Y O Tm O O Tm O Tm O O O O Tm O Y", "tags": "11100011100110011011101000011110000000100010011110101111001111101011100022111121112122111221121122212221122111211111211112212211121212112211111211111111111111111111", "positions_angstrom": [[8.596, 6.024, 13.587], [6.318, 8.557, 9.646], [1.194, 6.571, 11.027], [5.177, 0.056, 6.746], [10.236, 8.836, 7.132], [8.065, 0.122, 8.445], [4.19, 9.655, 16.303], [0.495, 6.531, 12.7], [2.317, 3.797, 10.612], [1.141, 4.42, 7.526], [4.697, 5.555, 5.565], [8.247, 0.157, 11.851], [5.22, 3.293, 10.075], [2.021, 5.082, 5.161], [1.091, 3.98, 5.959], [1.376, 4.836, 11.335], [3.538, 7.462, 12.58], [6.965, 6.523, 6.709], [0.21, 9.497, 10.167], [5.734, 4.7, 9.523], [1.154, 6.354, 9.342], [5.476, 10.496, 8.309], [8.378, 6.793, 9.129], [4.266, 1.364, 6.347], [8.49, 2.088, 6.716], [3.159, 6.142, 5.691], [2.283, 10.496, 5.375], [4.584, 2.291, 11.147], [8.212, 9.342, 12.781], [9.748, 10.492, 11.077], [5.176, 6.143, 10.054], [9.384, 10.019, 6.336], [2.674, 8.983, 5.889], [4.204, 9.258, 6.467], [2.622, 1.268, 6.359], [8.585, 3.684, 6.372], [8.774, 4.814, 7.553], [2.877, 6.382, 7.278], [2.313, 1.082, 9.55], [6.706, 0.15, 6.14], [2.934, 7.616, 5.007], [1.292, 8.655, 6.721], [1.833, 7.043, 17.797], [8.154, 0.487, 6.867], [1.854, 2.555, 5.781], [2.67, 7.174, 11.228], [2.974, 4.462, 9.287], [3.787, 1.189, 10.211], [6.139, 10.598, 14.697], [9.471, 7.399, 6.939], [7.851, 5.459, 14.946], [7.084, 4.106, 5.782], [7.287, 4.608, 9.967], [6.726, 10.089, 9.284], [1.496, 2.393, 10.212], [2.766, 8.627, 13.398], [10.009, 3.853, 5.526], [5.543, 4.683, 7.929], [4.959, 8.066, 11.943], [9.407, 5.33, 11.196], [8.113, 5.896, 10.449], [7.243, 6.86, 11.41], [9.825, 5.373, 12.787], [2.164, 1.002, 7.919], [5.868, 7.456, 10.769], [2.068, 5.464, 8.342], [7.082, 0.248, 10.724], [1.63, 10.264, 10.16], [3.347, 3.239, 11.77], [8.352, 6.4, 7.571], [6.032, 5.204, 6.455], [10.206, 9.215, 8.712], [9.008, 3.716, 21.98], [1.502, 10.577, 21.362], [7.287, 3.943, 17.714], [2.045, 5.412, 19.725], [3.787, 6.086, 13.331], [4.939, 9.67, 18.816], [2.945, 8.977, 21.81], [4.368, 7.198, 18.102], [6.458, 2.393, 21.108], [8.176, 2.106, 18.031], [9.587, 9.06, 23.625], [5.544, 4.148, 20.638], [1.533, 1.982, 23.286], [2.714, 1.94, 21.624], [8.512, 8.894, 18.348], [4.669, 6.133, 20.704], [6.532, 1.962, 14.043], [3.762, 3.759, 21.776], [8.319, 1.798, 21.776], [0.212, 0.451, 19.639], [-0.19, 9.0, 19.535], [6.443, 5.133, 22.521], [5.627, 0.378, 20.577], [10.102, 3.951, 13.468], [9.399, 7.41, 21.739], [6.845, 8.123, 23.552], [5.57, 6.997, 22.6], [9.466, 8.319, 15.003], [9.513, 10.552, 21.485], [1.138, 3.932, 21.487], [1.614, 9.028, 23.44], [9.379, 0.358, 18.027], [2.052, 10.779, 18.221], [0.259, 7.303, 23.2], [1.356, 7.192, 21.502], [1.537, 2.119, 19.876], [5.665, 7.792, 19.571], [1.924, 3.66, 17.793], [1.525, 5.408, 23.51], [3.079, 2.013, 18.334], [9.805, 3.592, 17.888], [7.247, 3.963, 14.733], [8.404, 5.491, 18.285], [2.534, 8.53, 19.837], [8.352, 5.62, 21.741], [7.371, 4.878, 20.033], [0.589, 3.875, 19.458], [1.691, 8.965, 16.138], [0.759, 7.238, 19.521], [2.656, 5.553, 21.801], [0.145, 3.765, 23.181], [9.063, 5.405, 16.091], [8.015, 8.92, 22.146], [9.529, 1.8, 23.468], [3.021, 8.894, 17.78], [9.736, 7.22, 17.919], [9.371, 2.096, 19.955], [7.012, 10.713, 22.144], [5.821, 10.7, 16.895], [9.549, 5.591, 23.521], [1.657, 2.603, 14.458], [5.029, 8.768, 21.363], [7.042, 7.245, 21.173], [4.126, 1.738, 19.966], [3.575, 7.144, 22.862], [3.94, 0.401, 22.048], [6.626, 1.136, 18.754], [7.343, 9.347, 19.922], [3.317, 5.486, 17.947], [4.598, 4.123, 18.756], [3.977, 4.929, 16.198], [0.321, 10.65, 23.074], [6.809, 6.612, 15.317], [0.808, 0.149, 13.568], [-0.099, 8.778, 13.171], [4.87, 2.891, 14.551], [0.365, 2.008, 12.759], [0.276, 3.776, 15.778], [7.324, 9.332, 16.802], [5.609, 3.624, 16.489], [0.275, 8.097, 10.962], [4.46, 1.792, 16.976], [7.358, 8.605, 14.745], [1.416, 5.412, 15.385], [3.187, 4.348, 14.296], [8.391, 1.492, 12.772], [7.254, 7.138, 18.454], [5.541, 1.745, 12.26], [7.195, 1.769, 16.249], [0.423, 7.185, 16.088], [9.872, 5.542, 19.853], [2.679, 10.258, 14.76]]}, "notes_on_the_results": {"known_limit": "Where our DFT code holds a lanthanide's 4f shell in the core, it uses pslibrary's PAW files with an added f projector. That projector was set by agreement with VASP, so a repeat in VASP isn't wholly independent. "}, "run_times": ["melt and quench of 2 cells with the learned potential PET-MAD, 64 runs (164 atoms): 2,358 to 5,002 s each on 4 vCPUs (AMD EPYC, Intel Xeon).", "r²SCAN relaxation in our DFT code, 128 runs (164 atoms): 153 to 1,364 s each on 16 vCPUs (AMD EPYC, Intel Xeon).", "HSE06 single point in our DFT code, 4 runs (164 atoms): 832 to 1,126 s each on 16 vCPUs (AMD EPYC, Intel Xeon)."]}